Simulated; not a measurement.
{"formula": "C9H6O3W", "space_group": "P2_1/m", "property": "orbital make-up of the electronic states", "method": {"name": "r²SCAN+rVV10, with Löwdin's projections of the states", "program": "our DFT code", "known_error": "In our tests on 61 crystals, our DFT code and VASP agreed within 0.05 eV on a centre and 1 point on a share nine times in ten, but another choice of orbitals often changes a share by 10 to 60% of itself, and typically moves a centre by 0.1 eV, or by 0.3 for an early metal's d and 0.7 for a metal's p."}, "notes": ["Our DFT code projects the states on free atoms' orbitals, made orthogonal by Löwdin's method, and our own script averages over energy, so counts and shares are approximate.", "A shell's centre is the mean energy of the middle 80% of its filled states, over all its element's atoms, and its marks are the means around their 10% and 90% points. Its count includes its share of the bonds, so a formally empty shell has one too.", "Energies are from the valence-band top, and states are counted down to −12 eV. A shell may have gaps between its marks, so its centre is a mean and needn't be a level. Weight in a distant band can pull a mark far out, and the centre too.", "The shares of the highest filled and the lowest empty state are means over any states that are degenerate with them. Those within 0.3 eV can differ, since a flatter band nearby can outweigh that state.", "The rest of the states lies in shells that aren't named, such as most elements' outer s, or in no orbital, as between the atoms. Most metals' empty p shells aren't projected on, so their neighbours' counts and shares take in part of that weight.", "These states are calculated without spin–orbit coupling, which would split W 5d.", "The remaining notes are on the crystal's structure and ground state.", "In a crystal of molecules, the gap in r²SCAN+rVV10 was typically 35 to 45% narrower than by G₀W₀ in our tests."], "caution": "Some of these results are doubtful; see the notes after them.", "values": {"filled_shells": {"W 5d": {"electrons_per_atom": 5.0, "centre_eV": -1.86, "lower_mark_eV": -6.9, "upper_mark_eV": -0.1}, "H 1s": {"electrons_per_atom": 0.7, "centre_eV": -6.72, "lower_mark_eV": -10.7, "upper_mark_eV": -4.0}, "C 2p": {"electrons_per_atom": 2.7, "centre_eV": -5.55, "lower_mark_eV": -9.6, "upper_mark_eV": -2.3}, "O 2p": {"electrons_per_atom": 4.5, "centre_eV": -5.82, "lower_mark_eV": -8.7, "upper_mark_eV": -2.3}}, "shares_within_0.3_eV_of_the_valence_band_top_percent": {"W 5d": 51, "C 2p": 24, "O 2p": 22, "the rest": 3}, "shares_within_0.3_eV_of_the_conduction_band_bottom_percent": {"C 2p": 85, "O 2p": 8, "W 5d": 1, "the rest": 6}, "shares_of_the_highest_filled_state_percent": {"W 5d": 47, "C 2p": 28, "O 2p": 22, "the rest": 3}, "shares_of_the_lowest_empty_state_percent": {"C 2p": 85, "O 2p": 8, "W 5d": 1, "the rest": 6}}, "structure": {"cell": {"a": 5.887, "b": 10.88, "c": 6.633, "beta": 99.57}, "sites": [["W", "2e", 0.1691, 0.25, 0.4793], ["H", "4f", 0.0957, 0.0203, 0.7468], ["H", "4f", 0.2659, 0.6355, 0.3818], ["H", "4f", 0.4564, 0.136, 0.8805], ["C", "2e", 0.9343, 0.25, 0.2345], ["C", "4f", 0.109, 0.6846, 0.3237], ["C", "4f", 0.0943, 0.1198, 0.7495], ["C", "4f", 0.2999, 0.1855, 0.824], ["C", "4f", 0.3408, 0.1286, 0.3491], ["O", "2e", 0.7833, 0.25, 0.0972], ["O", "4f", 0.4455, 0.0563, 0.2728]], "relaxed_in": "r²SCAN+rVV10", "starting_structure": "a measured one from the Crystallography Open Database"}, "ground_state": {"method": "r²SCAN+rVV10", "program": "our DFT code", "energy_above_hull_meV_per_atom": 350, "magnetic_order": "none"}, "notes_on_the_results": {"notes": ["What a shell has below the lowest energy that is counted, as in the 2s bands of N, O and F, is left out, so its count can be short. That limit may run through a band here, so the marks and centres of H 1s may depend on it.", "The remaining notes are on the crystal's structure and ground state.", "Its volume ends 6% smaller than in the measured structure from which it began. The calculation leaves out thermal and zero-point expansion."]}, "run_times": {"this_property": ["Our DFT code, r²SCAN+rVV10 single point with density of states (38 atoms, 60 k-points, 450-point k-mesh for the density of states): 92 s on 16 vCPUs (Intel Xeon)."]}}